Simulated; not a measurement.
{"series": "A vacancy of O, in a stack of amorphous HfO₂ between Pt(111) electrodes, by its depth", "what_changes": "its depth", "about": "These values are gathered from the members' own records, and the series may have further members that aren't given here. A pair of members is compared in the methods that have both. The methods disagree on it if two put it in opposite orders, each by more than any stated margin, and it's otherwise too close to tell if one is within that margin. Signs are counted likewise. A percentage is null where the mean size is within the margin. Agreement between methods doesn't show that they're right.", "quantities": [{"quantity": "the formation energy at the electrode's Fermi level, with atoms from their elements, in eV", "methods_and_checks": ["Plane-wave PAW DFT, with waves that fade out about a cutoff of 510 eV and end at 561, a shifted 2×2×1 k-mesh and 0.2 eV of Gaussian smearing, extrapolated to none. The meta-GGA r²SCAN relaxed all the atoms, and so did the screened hybrid HSE06 for a defect that was put over 3.5 Å into the oxide. The other values, with the meta-GGA LAK's and the GGA PBEsol's, are single points on r²SCAN's structures. Each functional's last run had a search for lower electronic states, and a free spin unless a note says otherwise. A hybrid gives the oxide the widest gap of these, and is the least suited to the metal. Against 10 measured barriers for electrons, in stacks with stoichiometric interfaces, HSE06 was 1.34 eV off on average (42% of their size), mostly too low. That failed our check, as it did no better between like cases than predicting no change. Against 8 measured barriers for electrons, in stacks with oxidised interfaces, HSE06 was 0.80 eV off on average (25% of their size), mostly too low. That failed our check, as it did no better between like cases than predicting no change. A defect's shift of the barrier had the measured sign in 9 of 9 cases in HSE06, as a median over sites, though 7 of those medians were under 0.1 eV. No formation energy or size of a shift was checked. The members also differ in their sites' own bonding. The cell is neutral, so any charge on the defect comes from the electrodes, whose Fermi level sets it. Every value is for this cell's 9.9 × 10¹³ defects per cm², with no correction to a lone defect. Inside the oxide that density favours smaller charges, lowers a positive defect's levels and raises a negative one's. No value has vibrations or temperature. "], "members": [{"member": "2.1 Å from the electrode's outer plane at interface 1, where O115 had two Hf and one Pt", "note": "In r²SCAN the bonding also changed over 5 Å from the defect (9 bonds), which is particular to this model, and the bands' shifts include that dipole. Atoms there moved by up to 1.0 Å, so in another cell the energy could differ by half an eV or more. With a free spin HSE06 makes a false magnet of this electrode (0.46 μB on its average atom), so its values here have no spin. With a free spin LAK makes a false magnet of this electrode (0.43 μB on its average atom), so its values here have no spin.", "HSE06": 1.97, "LAK": 2.11, "r²SCAN": 2.26, "PBEsol": 2.23}, {"member": "3.5 Å from the electrode's outer plane at interface 1, in the amorphous HfO₂, where O98 had three Hf", "note": "In r²SCAN O99 has left its site, 2.0 Å from the electrode's outer plane at interface 1, for a place 1.7 Å away and 2.8 Å from the electrode's outer plane at interface 1. So the values are of the defect together with that rearrangement. With a free spin HSE06 makes a false magnet of this electrode (0.46 μB on its average atom), so its values here have no spin. With a free spin LAK makes a false magnet of this electrode (0.43 μB on its average atom), so its values here have no spin.", "HSE06": 1.35, "LAK": 1.37, "r²SCAN": 1.61, "PBEsol": 1.75}, {"member": "5.6 Å from the electrode's outer plane at interface 1, in the amorphous HfO₂, where O199 had three Hf", "note": "Its charge state is +2 in HSE06, LAK and r²SCAN. It's only metastable here: a relaxation in which the vacancy hopped or its surroundings rebonded gave a lower formation energy, of about 0.94 eV in HSE06 and about 1.31 eV in r²SCAN. In HSE06 and r²SCAN the bonding also changed over 5 Å from the defect (6 bonds), which is particular to this model, and the bands' shifts include that dipole. Atoms there moved by up to 0.8 Å, so in another cell the energy could differ by half an eV or more. By a continuum model that is good to about a factor of two, with a charge of +2 its periodic copies raise the formation energy by roughly 0.1 eV, against a lone defect's between the same electrodes. With a free spin HSE06 makes a false magnet of this electrode (0.46 μB on its average atom), so its values here have no spin. With a free spin LAK makes a false magnet of this electrode (0.43 μB on its average atom), so its values here have no spin.", "HSE06": 2.87, "LAK": 3.04, "r²SCAN": 3.29}, {"member": "7.5 Å from the electrode's outer plane at interface 1, in the amorphous HfO₂, where O112 had four Hf", "note": "Its charge state is +2 in HSE06, LAK and r²SCAN. In every relaxation with HSE06 and r²SCAN the vacancy hopped or its surroundings rebonded, so those values are of what it became. The place, bonds and peaks given are the first site's, and it may now lie several Å from there. In r²SCAN O90 has left its site, 8.3 Å from the electrode's outer plane at interface 1, in the amorphous HfO₂, for a place 1.9 Å away and 7.6 Å from the electrode's outer plane at interface 1, in the amorphous HfO₂. So the values are of the defect together with that rearrangement. In HSE06 and r²SCAN the bonding also changed over 5 Å from the defect (Hf151–O157, O162–Hf198, Pt9–O162 and Hf141–O157), which is particular to this model, and the bands' shifts include that dipole. Atoms there moved by up to 0.7 Å, so in another cell the energy could differ by half an eV or more. By a continuum model that is good to about a factor of two, with a charge of +2 its periodic copies raise the formation energy by roughly 0.2 eV, against a lone defect's between the same electrodes. With a free spin HSE06 makes a false magnet of this electrode (0.46 μB on its average atom), so its values here have no spin. With a free spin LAK makes a false magnet of this electrode (0.43 μB on its average atom), so its values here have no spin.", "HSE06": 2.33, "LAK": 2.86, "r²SCAN": 2.82}, {"member": "9.4 Å from the electrode's outer plane at interface 1, in the amorphous HfO₂, where O207 had four Hf", "note": "Its charge state is +2 in HSE06, LAK and r²SCAN. In HSE06 and r²SCAN the bonding also changed over 5 Å from the defect (9 bonds), which is particular to this model, and the bands' shifts include that dipole. Atoms there moved by up to 1.4 Å, so in another cell the energy could differ by half an eV or more. By a continuum model that is good to about a factor of two, with a charge of +2 its periodic copies raise the formation energy by roughly 0.2 eV, against a lone defect's between the same electrodes. With a free spin HSE06 makes a false magnet of this electrode (0.46 μB on its average atom), so its values here have no spin. With a free spin LAK makes a false magnet of this electrode (0.43 μB on its average atom), so its values here have no spin. So the bands' shifts may include about that much of the stack's own rearrangement.", "HSE06": 2.25, "LAK": 2.54, "r²SCAN": 2.71}, {"member": "7.9 Å from the electrode's outer plane at interface 2, in the amorphous HfO₂, where O136 had three Hf", "note": "Its charge state is +2 in HSE06, LAK and r²SCAN. In HSE06 and r²SCAN the bonding also changed over 5 Å from the defect (Hf151–O157, Pt9–O162 and O171–Hf175), which is particular to this model, and the bands' shifts include that dipole. Atoms there moved by up to 1.1 Å, so in another cell the energy could differ by half an eV or more. By a continuum model that is good to about a factor of two, with a charge of +2 its periodic copies raise the formation energy by roughly 0.2 eV, against a lone defect's between the same electrodes. With a free spin HSE06 makes a false magnet of this electrode (0.46 μB on its average atom), so its values here have no spin. With a free spin LAK makes a false magnet of this electrode (0.43 μB on its average atom), so its values here have no spin.", "HSE06": 3.4, "LAK": 3.57, "r²SCAN": 3.71}, {"member": "5.2 Å from the electrode's outer plane at interface 2, in the amorphous HfO₂, where O82 had four Hf", "note": "Its charge state is +2 in HSE06, LAK and r²SCAN. By a continuum model that is good to about a factor of two, with a charge of +2 its periodic copies raise the formation energy by roughly 0.1 eV, against a lone defect's between the same electrodes. With a free spin HSE06 makes a false magnet of this electrode (0.46 μB on its average atom), so its values here have no spin. With a free spin LAK makes a false magnet of this electrode (0.43 μB on its average atom), so its values here have no spin.", "HSE06": 1.38, "LAK": 1.65, "r²SCAN": 1.82}, {"member": "3.7 Å from the electrode's outer plane at interface 2, in the amorphous HfO₂, where O111 had four Hf", "note": "In r²SCAN Hf126 has left its site, 4.5 Å from the electrode's outer plane at interface 2, in the amorphous HfO₂, for a place 2.2 Å away and 3.1 Å from the electrode's outer plane at interface 2, in the amorphous HfO₂. O81 and Hf125 also moved by over 1.7 Å. So the values are of the defect together with that rearrangement. In HSE06 and r²SCAN the bonding also changed over 5 Å from the defect (9 bonds), which is particular to this model, and the bands' shifts include that dipole. Atoms there moved by up to 0.8 Å, so in another cell the energy could differ by half an eV or more. The barrier's shift is this form's, and not the defect's in general. In r²SCAN another form, in which no atom has left its site, is 2.00 eV higher, and at this cell's density shifts it by −0.28 eV instead of −0.99. With a free spin HSE06 makes a false magnet of this electrode (0.46 μB on its average atom), so its values here have no spin. With a free spin LAK makes a false magnet of this electrode (0.43 μB on its average atom), so its values here have no spin.", "HSE06": 2.11, "LAK": 2.4, "r²SCAN": 2.43}, {"member": "2.1 Å from the electrode's outer plane at interface 2, where O81 had two Hf and one Pt", "note": "With a free spin HSE06 makes a false magnet of this electrode (0.46 μB on its average atom), so its values here have no spin. With a free spin LAK makes a false magnet of this electrode (0.43 μB on its average atom), so its values here have no spin.", "HSE06": 1.5, "LAK": 1.61, "r²SCAN": 1.83, "PBEsol": 1.83}], "agreement": {"margin": 0.05, "all methods": {"on_each_member's_sign": {"agree": 9, "disagree": 0}, "on_each_pair's_order": {"agree": 34, "disagree": 0, "too_close_to_tell": 2}}, "LAK against HSE06": {"on_each_member's_sign": {"agree": 9, "disagree": 0}, "on_each_pair's_order": {"agree": 34, "disagree": 0, "too_close_to_tell": 2}, "mean_difference": 0.221, "mean_absolute_difference_as_percent_of_the_mean_size": 10.4, "mean_absolute_difference_in_changes_between_members_as_percent_of_their_mean_size": 20.4}, "r²SCAN against HSE06": {"on_each_member's_sign": {"agree": 9, "disagree": 0}, "on_each_pair's_order": {"agree": 34, "disagree": 0, "too_close_to_tell": 2}, "mean_difference": 0.369, "mean_absolute_difference_as_percent_of_the_mean_size": 17.3, "mean_absolute_difference_in_changes_between_members_as_percent_of_their_mean_size": 12.3}, "PBEsol against HSE06": {"on_each_member's_sign": {"agree": 3, "disagree": 0}, "on_each_pair's_order": {"agree": 3, "disagree": 0}, "mean_difference": 0.33, "mean_absolute_difference_as_percent_of_the_mean_size": 20.5, "mean_absolute_difference_in_changes_between_members_as_percent_of_their_mean_size": 22.6}}}, {"quantity": "the shift of the electron barrier at the nearer interface, in eV", "methods_and_checks": ["Plane-wave PAW DFT, with waves that fade out about a cutoff of 510 eV and end at 561, a shifted 2×2×1 k-mesh and 0.2 eV of Gaussian smearing, extrapolated to none. The meta-GGA r²SCAN relaxed all the atoms, and so did the screened hybrid HSE06 for a defect that was put over 3.5 Å into the oxide. The other values, with the meta-GGA LAK's and the GGA PBEsol's, are single points on r²SCAN's structures. Each functional's last run had a search for lower electronic states, and a free spin unless a note says otherwise. A hybrid gives the oxide the widest gap of these, and is the least suited to the metal. Against 10 measured barriers for electrons, in stacks with stoichiometric interfaces, HSE06 was 1.34 eV off on average (42% of their size), mostly too low. That failed our check, as it did no better between like cases than predicting no change. Against 8 measured barriers for electrons, in stacks with oxidised interfaces, HSE06 was 0.80 eV off on average (25% of their size), mostly too low. That failed our check, as it did no better between like cases than predicting no change. A defect's shift of the barrier had the measured sign in 9 of 9 cases in HSE06, as a median over sites, though 7 of those medians were under 0.1 eV. No formation energy or size of a shift was checked. The members also differ in their sites' own bonding. The cell is neutral, so any charge on the defect comes from the electrodes, whose Fermi level sets it. Every value is for this cell's 9.9 × 10¹³ defects per cm², with no correction to a lone defect. Inside the oxide that density favours smaller charges, lowers a positive defect's levels and raises a negative one's. No value has vibrations or temperature. "], "members": [{"member": "2.1 Å from the electrode's outer plane at interface 1, where O115 had two Hf and one Pt", "note": "In r²SCAN the bonding also changed over 5 Å from the defect (9 bonds), which is particular to this model, and the bands' shifts include that dipole. Atoms there moved by up to 1.0 Å, so in another cell the energy could differ by half an eV or more. With a free spin HSE06 makes a false magnet of this electrode (0.46 μB on its average atom), so its values here have no spin. With a free spin LAK makes a false magnet of this electrode (0.43 μB on its average atom), so its values here have no spin."}, {"member": "3.5 Å from the electrode's outer plane at interface 1, in the amorphous HfO₂, where O98 had three Hf", "note": "In r²SCAN O99 has left its site, 2.0 Å from the electrode's outer plane at interface 1, for a place 1.7 Å away and 2.8 Å from the electrode's outer plane at interface 1. So the values are of the defect together with that rearrangement. With a free spin HSE06 makes a false magnet of this electrode (0.46 μB on its average atom), so its values here have no spin. With a free spin LAK makes a false magnet of this electrode (0.43 μB on its average atom), so its values here have no spin.", "HSE06": -0.47, "LAK": -0.45, "r²SCAN": -0.43, "PBEsol": -0.38}, {"member": "3.7 Å from the electrode's outer plane at interface 2, in the amorphous HfO₂, where O111 had four Hf", "note": "In r²SCAN Hf126 has left its site, 4.5 Å from the electrode's outer plane at interface 2, in the amorphous HfO₂, for a place 2.2 Å away and 3.1 Å from the electrode's outer plane at interface 2, in the amorphous HfO₂. O81 and Hf125 also moved by over 1.7 Å. So the values are of the defect together with that rearrangement. In HSE06 and r²SCAN the bonding also changed over 5 Å from the defect (9 bonds), which is particular to this model, and the bands' shifts include that dipole. Atoms there moved by up to 0.8 Å, so in another cell the energy could differ by half an eV or more. The barrier's shift is this form's, and not the defect's in general. In r²SCAN another form, in which no atom has left its site, is 2.00 eV higher, and at this cell's density shifts it by −0.28 eV instead of −0.99. With a free spin HSE06 makes a false magnet of this electrode (0.46 μB on its average atom), so its values here have no spin. With a free spin LAK makes a false magnet of this electrode (0.43 μB on its average atom), so its values here have no spin.", "HSE06": -1.03, "LAK": -1.02, "r²SCAN": -0.99}, {"member": "2.1 Å from the electrode's outer plane at interface 2, where O81 had two Hf and one Pt", "note": "With a free spin HSE06 makes a false magnet of this electrode (0.46 μB on its average atom), so its values here have no spin. With a free spin LAK makes a false magnet of this electrode (0.43 μB on its average atom), so its values here have no spin.", "HSE06": 0.02, "LAK": 0.02, "r²SCAN": 0.02, "PBEsol": 0.02}]}]}